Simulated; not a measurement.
{"formula": "Y5Ge2O12", "space_group": "C2/m", "property": "surface energy and work function", "of": {"face": "(1 0 0)", "terminations": ["YGe2O4, with 4 O at 1.82 Å beneath it as cut", "4 O, with 2 Y at 0.44 Å beneath it as cut"]}, "method": {"name": "r²SCAN on a slab", "program": "dft", "known_error": "In our r²SCAN tests on four faces of Fe and Ni, work functions were 0.25 to 1.0 eV too low, and Fe's mean surface energy matched measurement; other magnets' are untested."}, "notes": ["The slab was started in the crystal's magnetic order, and no other was tried at the face.", "The surface stress is rough: in our test on one face of a metal, it went from 0.8 to 1.9 N/m with the mesh and the thickness.", "The cut breaks 9.7 Y–O (2.29 to 2.35 Å) and 4.8 Ge–O (1.86 Å) bonds per nm², for the two new faces together.", "The slab's two sides differ, so its energy and stress are their means, and any pair of numbers is in the order of the terminations.", "The slab is bare and stoichiometric. A learned potential (PET-OMat) chose its cut and starting positions, from which r²SCAN relaxed it, with its middle held. A reconstruction may have been missed, and no other thickness was tried.", "The remaining notes are on the crystal's structure and ground state.", "Without a U, r²SCAN can turn an insulating oxide or halide with moments into a metal.", "r²SCAN can give a metal moments that are too large, or that the real one lacks, and can choose the wrong order."], "caution": "The crystal's structure or ground state is in some doubt; see the notes after the results.", "values": {"mean_surface_energy_J_per_m2": 1.25, "work_function_eV": [2.66, 6.8], "mean_tensile_surface_stress_averaged_over_directions_N_per_m": 2.0, "outer_atoms_move_out_from_slab_middle_A": [{"O": 0.27, "Ge": -0.04, "Y": -0.21}, {"O": -0.07}]}, "structure": {"cell": {"a": 12.229, "b": 5.726, "c": 7.209, "beta": 107.13}, "sites": [["Y", "2a", 0, 0, 0], ["Y", "4i", 0.3059, 0, 0.1427], ["Y", "4i", 0.3061, 0, 0.6637], ["Ge", "4h", 0, 0.2453, 0.5], ["O", "4i", 0, 0, 0.6775], ["O", "4i", 0.4995, 0, 0.6786], ["O", "8j", 0.1531, 0.2495, 0.0757], ["O", "8j", 0.1591, 0.2595, 0.5802]], "relaxed_in": "r²SCAN", "starting_structure": "a calculated one from the Alexandria database", "slab": {"atoms": 38, "thickness_A": 11.7, "surface_cell": {"a": 5.73, "b": 7.21, "gamma": 90.0}}}, "ground_state": {"method": "r²SCAN", "program": "dft", "energy_above_hull_meV_per_atom": 36, "magnetic_order": "ferromagnetic", "kind_of_order_is_decided_in_this_method": false}, "notes_on_the_results": {"notes": ["The slab has a gap of 0.10 eV, at whose middle the Fermi level is taken.", "The remaining notes are on the crystal's structure and ground state.", "The magnetic order is undecided, since no order with opposed spins was tried."]}, "run_times": {"this_property": ["The learned potential PET-OMat, first guess at the structure, which DFT may not use (19 atoms): 14 s on 4 vCPUs (AMD EPYC).", "The learned potential PET-OMat, screening and relaxations of candidate slabs, 3 runs (at most 96 atoms): from 1.9 min (1 face) to 5.6 min (14 faces) on 16 vCPUs (AMD EPYC), summing to 11 min.", "r²SCAN relaxation in a fixed cell, 3 runs (spin-polarised, cell with vacuum): from 2.3 min (38 atoms, 35 k-points, 6 steps) to 4.8 min (38 atoms, 49 k-points, 10 steps) on 16 vCPUs (AMD EPYC), summing to 11 min.", "r²SCAN single point, 6 runs (spin-polarised): from 62 s (19 atoms, 10×10×10 k-mesh) to 3.6 min (76 atoms, 40 k-points, cell with vacuum) on 16 vCPUs (AMD EPYC), summing to 12 min.", "r²SCAN single point with band energies (38 atoms, 80 k-points, bands at 22 k-points, spin-polarised, cell with vacuum): 3.6 min on 16 vCPUs (AMD EPYC).", "Together these used 10 vCPU-hours.", "These runs were for 3 cuts of its faces together."]}}